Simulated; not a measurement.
{"formula": "Ta5Nb", "space_group": "Cmmm", "property": "orbital make-up of the electronic states", "method": {"name": "r²SCAN, with Löwdin's projections of the states", "program": "our DFT code", "known_error": "In our tests on 61 crystals, our DFT code and VASP agreed within 0.05 eV on a centre and 1 point on a share nine times in ten, but another choice of orbitals often changes a share by 10 to 60% of itself, and typically moves a centre by 0.1 eV, or by 0.3 for an early metal's d and 0.7 for a metal's p."}, "notes": ["Our DFT code projects the states on free atoms' orbitals, made orthogonal by Löwdin's method, and our own script averages over energy, so counts and shares are approximate.", "A shell's centre is the mean energy of the middle 80% of its filled states, over all its element's atoms, and its marks are the means around their 10% and 90% points. Its count includes its share of the bonds, so a formally empty shell has one too.", "Energies are from the Fermi level, and states are counted down to −17 eV. A shell may have gaps between its marks, so its centre is a mean and needn't be a level. Weight in a distant band can pull a mark far out, and the centre too.", "Densities of states are of both spins, and are converged to about 5%, except beside narrow peaks and in dips. Those at the Fermi level are averaged over about 0.1 eV, so beside a steep edge they take in its tail.", "The rest of the states lies in shells that aren't named, such as most elements' outer s, or in no orbital, as between the atoms. Most metals' empty p shells aren't projected on, so their neighbours' counts and shares take in part of that weight.", "These states are calculated without spin–orbit coupling, which would split Ta 5d."], "structure": {"cell": {"a": 4.671, "b": 9.904, "c": 4.683}, "sites": [["Ta", "2a", 0, 0, 0], ["Ta", "4i", 0, 0.3329, 0], ["Ta", "4j", 0, 0.1649, 0.5], ["Nb", "2c", 0.5, 0, 0.5]], "relaxed_in": "r²SCAN", "starting_structure": "a calculated one from the Alexandria database"}, "values": {"filled_shells": {"Ta 5d": {"electrons_per_atom": 4.0, "centre_eV": -1.69, "lower_mark_eV": -3.7, "upper_mark_eV": -0.3}, "Nb 4d": {"electrons_per_atom": 4.3, "centre_eV": -1.7, "lower_mark_eV": -3.8, "upper_mark_eV": -0.3}}, "states_at_the_fermi_level_per_eV_per_atom": 1.28, "mean_states_per_eV_per_atom_in_ranges_from_the_fermi_level": {"−1.5 to 0 eV": 1.56, "−0.3 to 0 eV": 1.62, "0 to 0.3 eV": 1.08, "0 to 1.5 eV": 0.6}, "shares_at_the_fermi_level_percent": {"Ta 5d": 71, "Nb 4d": 14, "the rest": 15}, "states_at_the_fermi_level_per_eV_per_atom_of_its_element": {"Ta 5d": 1.09, "Nb 4d": 1.07}}, "ground_state": {"method": "r²SCAN", "program": "our DFT code", "energy_above_hull_meV_per_atom": 10, "magnetic_order": "none"}, "notes_on_the_results": {"notes": ["Within 1.5 eV of the Fermi level the density of states, per eV and atom and averaged over about 0.1 eV, is highest (2.21) at −1.45 eV. It stays above half of that from −1.68 to +0.13 eV, which reaches beyond those 1.5 eV. Within 1.5 eV of the Fermi level it is lowest (0.26) at +1.20 eV."]}, "run_times": {"this_property": ["Our DFT code, r²SCAN single point with density of states (6 atoms, 648 k-points, 3,584-point k-mesh for the density of states): 19 s on 16 vCPUs (AMD EPYC)."]}}